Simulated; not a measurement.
{"formula": "K7CaGd2B15O30", "space_group": "R32", "property": "relaxed structure and formation energy", "method": {"name": "r²SCAN", "program": "dft", "known_error": "On oxides and halides in our tests, it missed measured formation enthalpies by 0.07 eV per atom and volumes by 1% on average. Its competing phases and elements may have used any of our builds. Put on one zero, their energies agreed within 0.13 meV per atom in nine of ten, but about one magnetic run in fifty ended in another state."}, "notes": ["A learned potential took the relaxation's first steps, and DFT finished it. No distortion of lower symmetry was looked for, except any that an order of spins or orbitals brings, so the crystal may be unstable against one.", "The hull is built from a list of measured and predicted phases of these elements, in the same method. Most of those were relaxed by a learned potential and then loosely by DFT, which in a few left the potential's cell as it was.", "A label such as K1 counts that element's sites, in the structure's order.", "Our list of phases has no other structure of this formula, so none was compared.", "The gap in r²SCAN is typically 20 to 30% too narrow, by our tests.", "r²SCAN can choose the wrong magnetic order, or give one to a crystal that really has none."], "caution": "Some of these results are doubtful; see the notes after them.", "structure": {"cell": {"a": 13.43, "c": 14.934}, "sites": [["K", "3a", 0, 0, 0], ["K", "9d", 0.4967, 0, 0], ["K", "9e", 0.4687, 0, 0.5], ["Ca", "3b", 0, 0, 0.5], ["Gd", "6c", 0, 0, 0.2768], ["B", "9d", 0.7529, 0, 0], ["B", "18f", 0.0801, 0.5626, 0.2741], ["B", "18f", 0.0972, 0.8679, 0.1385], ["O", "18f", 0.0061, 0.8206, 0.0796], ["O", "18f", 0.0122, 0.4971, 0.2018], ["O", "18f", 0.0286, 0.5928, 0.3407], ["O", "18f", 0.0569, 0.1659, 0.2022], ["O", "18f", 0.0685, 0.1426, 0.6119]], "relaxed_in": "r²SCAN", "before_relaxation": {"source": "a measured one from the Crystallography Open Database", "space_group": "R32", "cell": {"a": 13.31, "c": 15.005}, "sites": [["K", "3a", 0, 0, 0], ["K", "9d", 0.4905, 0, 0], ["K", "9e", 0.4657, 0, 0.5], ["Ca", "3b", 0, 0, 0.5], ["Gd", "6c", 0, 0, 0.2759], ["B", "9d", 0.7502, 0, 0], ["B", "18f", 0.0811, 0.5582, 0.2763], ["B", "18f", 0.0969, 0.8682, 0.1361], ["O", "18f", 0.0054, 0.8178, 0.0793], ["O", "18f", 0.0109, 0.4923, 0.2059], ["O", "18f", 0.0322, 0.5954, 0.3398], ["O", "18f", 0.0587, 0.1659, 0.2007], ["O", "18f", 0.0621, 0.1422, 0.6125]]}}, "values": {"formation_energy_eV_per_atom": -2.724, "energy_above_hull_meV_per_atom": 6, "cohesive_energy_eV_per_atom": 6.25, "band_gap_eV": 4.85, "gap_is_direct": false, "least_direct_gap_eV": 4.87, "density_g_per_cm3": 2.71, "volume_Å3_per_atom": 14.14, "magnetic_order": "ferromagnetic", "kind_of_order_is_decided_in_this_method": false, "net_moment_μB_per_formula_unit": 14.0, "dimensions_of_bonding": 3, "is_polar": false, "nearest_neighbours_Å": {"B–O": 1.33, "Gd–O": 2.26, "Ca–O": 2.35, "K–O": 2.72}, "neighbours": {"K1": "6 O at 2.72 Å", "K2 and K3": "8 O (6 at 2.78 to 3.02 and 2 at 3.41 to 3.52 Å) [more O from 3.52 Å]", "Ca": "6 O at 2.35 Å", "Gd": "6 O (3 at 2.26 and 3 at 2.35 Å) [GdO₆ octahedron, angles 75 to 99°]", "B1": "4 O at 1.47 Å", "B2 and B3": "3 O at 1.33 to 1.40 Å", "O1 and O3": "2 B at 1.38 to 1.47 Å (124° apart) and 2 K at 2.72 to 2.85 Å", "O2": "2 B at 1.40 Å (122° apart) and 2 K at 3.02 and 3.52 Å", "O4": "1 B at 1.34 Å, 1 Gd at 2.26 Å and 2 K at 2.78 and 2.87 Å", "O5": "1 B at 1.33 Å, 1 Gd at 2.35 Å, 1 Ca at 2.35 Å and 1 K at 3.41 Å"}, "shortest_distances_of_other_pairs_Å": {"K–B": 3.16, "Ca–Gd": 3.33, "K–Gd": 3.97}, "lowest_mixture_of_other_formulas": [{"formula": "K2B4O7", "space_group": "P-1", "share_of_atoms": 0.65, "formation_energy_eV_per_atom": -2.569, "structure_is_from": "the Materials Project"}, {"formula": "GdBO3", "space_group": "C2/c", "share_of_atoms": 0.182, "formation_energy_eV_per_atom": -3.31, "structure_is_from": "the Materials Project"}, {"formula": "KBO2", "space_group": "R-3c", "share_of_atoms": 0.091, "formation_energy_eV_per_atom": -2.467, "structure_is_from": "the Materials Project"}, {"formula": "KCa4(BO3)3", "space_group": "Ama2", "share_of_atoms": 0.077, "formation_energy_eV_per_atom": -3.029, "structure_is_from": "the Materials Project"}], "energy_above_that_mixture_meV_per_atom": 6}, "measured": ["Measured at an unlisted temperature: a = 13.310 Å and c = 15.005 Å (Mutailipu et al., Journal of the American Chemical Society, 2017; COD 4126820). The relaxed volume is 1.3% larger. In the measured cell, the relaxed fractional coordinates put every atom within 0.09 Å of its measured place.", "Measured: volume 13.95 Å³/atom (296 K, diffraction)."], "notes_on_the_results": {"notes": ["The lowest orders that were compared lie within 1 meV per magnetic atom of each other, so in this method the crystal would order only below about 10 K, if at all, unless other pairs of spins couple more strongly.", "Through its 6 O, Ca shares faces with 2 Gd, and corners with 6 B. Through its 6 O, Gd shares a face with 1 Ca, and corners with 6 B. Through its 4 O, B1 shares corners with 4 B (B–O–B 124°). Through its 3 O, B2 shares corners with 1 Ca, 1 Gd and 2 B (B–O–B 122 to 124°). Through its 3 O, B3 shares corners with 1 Gd and 2 B (B–O–B 122 to 124°). That count leaves out K.", "The formation energy is relative to bcc K, fcc Ca, ferromagnetic hcp Gd, α-rhombohedral B and O₂ molecules.", "The relaxed crystal is itself among the listed phases, and the Materials Project or the COD lists a sample in its space group.", "The magnetic order is undecided, since the lowest states are too close to rank with confidence.", "The band gap runs from the top of the valence bands at the zone-boundary point k = (0.5, 0.5, 0) in the majority spin to the bottom of the conduction bands at Γ in the other. The least direct gap within one spin lies at Γ. Here k is in the reciprocal axes of the conventional cell."]}, "run_times": {"relaxation_and_ground_state": ["The learned potential PET-OMat, first guess at the structure, which DFT may not use (55 atoms): 18 s on 4 vCPUs (AMD EPYC).", "r²SCAN single point, 12 runs (spin-polarised): from 16 s (55 atoms, 16 k-points, light settings) to 45 s (110 atoms, 8 k-points, light settings) on 16 vCPUs (AMD EPYC), summing to 6.5 min.", "r²SCAN relaxation (55 atoms, 3×3×3 k-mesh, spin-polarised, 6 steps): 56 s on 16 vCPUs (AMD EPYC).", "r²SCAN single point with band energies, 2 runs (55 atoms, 54 k-points, spin-polarised): 56 s (bands at 9 k-points) and 93 s (bands at 29 k-points) on 16 vCPUs (AMD EPYC).", "Together these used 2.7 vCPU-hours."]}}